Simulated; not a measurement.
{"formula": "KGeVTe3", "space_group": "P2_1/m", "property": "Bader charges", "method": {"name": "r²SCAN+rVV10, with Bader's analysis of the density", "program": "our DFT code", "known_error": "In our tests on over 100 crystals, our DFT code's and VASP's mean charges of an element differed by 0.01 e in the median, and by about 0.3 e at most, in perchlorates, where our DFT code's match a calculation with all the electrons."}, "notes": ["Sites are numbered by element in the order of the structure's list, and are given only where an element's atoms differ by 0.05 e or more.", "A Bader charge is not an oxidation state: in a salt it's usually smaller, and in an alloy it also counts how the atoms share the space.", "Our own script averages the atoms' charges, and gives any maximum of the density on a bond between two like atoms of a non-metal or metalloid to those atoms.", "The values leave out spin–orbit coupling.", "The remaining notes are on the crystal's structure and ground state.", "r²SCAN+rVV10 can choose the wrong magnetic order, or give one to a crystal that really has none."], "caution": "The crystal's structure or ground state is in some doubt; see the notes after the results.", "structure": {"cell": {"a": 8.862, "b": 4.054, "c": 11.078, "beta": 113.97}, "sites": [["K", "2e", 0.0668, 0.25, 0.2782], ["Ge", "2e", 0.4303, 0.25, 0.5483], ["V", "2e", 0.5239, 0.25, 0.1328], ["Te", "2e", 0.2789, 0.25, 0.8942], ["Te", "2e", 0.6486, 0.25, 0.7958], ["Te", "2e", 0.7583, 0.25, 0.411]], "relaxed_in": "r²SCAN+rVV10", "starting_structure": "a calculated one from the Alexandria database"}, "values": {"mean_charges_e": {"K": 0.8, "Ge": 0.27, "V": 1.18, "Te": -0.75}, "charges_of_unlike_sites_e": {"Te1": -0.89, "Te2": -0.73, "Te3": -0.63}, "mean_basin_volumes_Å3": {"K": 22.4, "Ge": 20.5, "V": 12.3, "Te": 41.1}}, "ground_state": {"method": "r²SCAN+rVV10", "program": "our DFT code", "energy_above_hull_meV_per_atom": 48, "magnetic_order": "ferromagnetic"}, "notes_on_the_results": {"notes": ["The remaining notes are on the crystal's structure and ground state.", "Calculated moments can open a gap as narrow as this crystal's in one that is really a metal, as r²SCAN's do in TaSe₂, though a real gap may also be wider."]}, "run_times": {"this_property": ["Our DFT code, r²SCAN+rVV10 single point with Bader charges (12 atoms, 120 k-points, spin-polarised): 62 s on 16 vCPUs (Intel Xeon)."]}}